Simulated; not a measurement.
{"formula": "K4YNp3O12", "space_group": "Im-3m", "property": "magnetic ground state among collinear orders", "method": {"name": "r²SCAN", "program": "dft", "known_error": "On compounds of Ce, Yb and the actinides in our tests, it told rightly whether a magnet has a net moment or is an antiferromagnet in 29 of 41, and gave moments to 30 of 43 that have no magnetic order."}, "notes": ["The moments are spins alone, and a site's is that within a sphere whose radius is about 0.4 of its atom's shortest bond.", "A label such as O1 counts that element's sites, in the structure's order.", "The values with spin–orbit coupling rest on a further run, with no atom moved and the spins started along c. All the others leave it out. A small change in an actinide's spin doesn't show that the coupling matters little.", "A partly filled 5f shell has several states in r²SCAN, and a calculation can end in one that is up to 0.1 eV per atom above the lowest, with another gap and another ranking of the magnetic orders.", "The moments on neptunium are the spins alone, without the orbital moment, which opposes the spin and is usually as large or larger. The real moments on neptunium, and their order, may be quite different, or they may vanish.", "r²SCAN puts the filled 5f levels of neptunium too high and the empty ones too low, so the real gap may be much wider than r²SCAN's, as it was by 1.5 to 2 eV in our tests of three dioxides.", "With spin–orbit coupling a gap in r²SCAN is usually too narrow, so it needn't be nearer the real one than the gap without."], "caution": "Some of these results are doubtful; see the notes after them.", "structure": {"cell": {"a": 8.527}, "sites": [["K", "8c", 0.25, 0.25, 0.25], ["Y", "2a", 0, 0, 0], ["Np", "6b", 0, 0.5, 0.5], ["O", "12d", 0.25, 0, 0.5], ["O", "12e", 0.2656, 0, 0]], "relaxed_in": "r²SCAN", "starting_structure": "a calculated one from the Alexandria database"}, "values": {"magnetic_order": "antiferromagnetic", "kind_of_order_is_decided_in_this_method": true, "net_moment_μB_per_formula_unit": 0.0, "site_moments_μB": {"Np": [1.68, -1.68, 1.02, -1.02], "O1": [0.06, -0.06, 0.0], "O2": [0.08, -0.08, 0.05, -0.05]}, "with_spin_orbit": {"sizes_of_spin_moments_μB": {"Np": {"from": 0.99, "to": 1.25}}}, "without_it_on_the_same_k_points": {"sizes_of_spin_moments_μB": {"Np": {"from": 1.02, "to": 1.68}}}, "list_of_orders_from_another_structure_or_filling": [{"order": "spins opposed in 2/3 of the Np–Np pairs at 4.26 Å", "energy_meV_per_magnetic_atom": -26}, {"order": "parallel spins", "energy_meV_per_magnetic_atom": 0}, {"order": "the ground state's order (spins opposed in 1/3 of the Np–Np pairs at 4.26 Å)", "energy_meV_per_magnetic_atom": 1.6}, {"order": "spins opposed in all of the Np–Np pairs at 4.26 Å", "energy_meV_per_magnetic_atom": 26}]}, "ground_state": {"method": "r²SCAN", "program": "dft", "energy_above_hull_meV_per_atom": 8}, "notes_on_the_results": {"notes": ["By their coarse meshes of k-points, the list's energies can be several meV off.", "Spins are opposed in 1/3 of the Np–Np pairs at 4.26 Å and in 2/3 at 6.03 Å. The spins form alternating (100) layers, 4.3 Å apart. The pairs that O bridges at over 140° are Np–O–Np at 4.26 Å (180°), 1/3 opposed.", "This is the lowest state found from 13 collinear starts. The list's distances and energies, per Np, are from rougher runs with fewer k-points, on the structure to which parallel spins first relaxed. With the two compared states relaxed and with the full k-points, this state lies 2.2 meV per Np below parallel spins. The order that is lowest in the list ends 3.7 meV per Np above this one. The list leaves out the state without moments, which lies at +528.", "Parallel spins gain 44 meV per Np on leaving the crystal's symmetry, under which the electrons share a degenerate level's orbitals equally. That comes from filling some of those orbitals rather than others, together with the distortion, and mostly from the filling if the atoms hardly move. The comparison of the orders allows for it.", "Spin–orbit coupling, which the search of orders leaves out, splits an f shell's levels by itself, so the real crystal may gain nothing by distorting.", "In its magnetic order, a distortion shifts atoms by up to 0.07 Å, which is averaged out in the structure that is given. Before that averaging, 2/3 of Np has 6 O (2 at 2.00, 2 at 2.06 and 2 at 2.13 Å) and 1/3 has 6 O (2 at 1.99 and 4 at 2.20 Å).", "The list is from before parallel spins gained 44 meV per Np, so its differences hold much of that gain, and aren't couplings of the spins."]}}